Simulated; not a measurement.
{"formula": "Ga2Se2S", "space_group": "Cc", "property": "piezoelectric response", "method": {"name": "r²SCAN, from the Berry phases and stresses of strained cells, the Born charges and the vibrations at Γ, at 0 K", "program": "dft", "known_error": "In our tests of r²SCAN on three crystals like wurtzite, d₃₃ was 2 to 20% from the measured one, and a soft crystal's coefficients, or those whose electrons' and atoms' parts largely cancel, can be much further off."}, "notes": ["The coefficients are the independent ones of one domain, in Voigt's notation, with x along a and y in the plane of a and b. e is for a held strain, and d for a free crystal. Both change sign in the inverted crystal.", "The remaining notes are on the crystal's structure and ground state.", "The gap in r²SCAN is typically 20 to 30% too narrow, by our tests."], "caution": "Some of these results are doubtful; see the notes after them.", "values": {"largest_longitudinal_e_C_per_m2": 0.21, "largest_longitudinal_d_pC_per_N": 3.8, "largest_shear_d_pC_per_N": 6.9, "size_of_hydrostatic_d_pC_per_N": 2.8, "largest_longitudinal_g_mV_m_per_N": 49.3, "largest_thickness_coupling_k2_percent": 0.7, "largest_shear_thickness_coupling_k2_percent": 1.2, "largest_clamped_film_e31f_C_per_m2": 0.16, "largest_harvesting_figure_GPa": 0.24, "e_C_per_m2": {"e11": 0.17, "e12": 0.04, "e13": -0.06, "e15": 0.07, "e24": 0.09, "e26": 0.05, "e31": -0.08, "e32": -0.12, "e33": 0.19, "e35": -0.03}, "d_pC_per_N": {"d11": 3.7, "d12": -0.2, "d13": -0.9, "d15": 3.6, "d24": 4.4, "d26": 2.6, "d31": -1.4, "d32": -2.1, "d33": 2.5, "d35": -1.1}, "elastic_constants_GPa": {"C11": 54.3, "C12": 19.5, "C13": 12.3, "C22": 64.2, "C23": 17.0, "C33": 95.5, "C44": 22.5, "C55": 21.4, "C66": 22.6, "C15": -3.9, "C25": 0.1, "C35": -5.6, "C46": -1.9}}, "structure": {"cell": {"a": 11.625, "b": 6.636, "c": 7.375, "beta": 120.89}, "sites": [["Ga", "4a", 0, 0.0615, 0], ["Ga", "4a", 0.1574, 0.3972, 0.4925], ["Se", "4a", 0.0217, 0.4161, 0.1071], ["Se", "4a", 0.3595, 0.3997, 0.1147], ["S", "4a", 0.1965, 0.0894, 0.6265]], "relaxed_in": "r²SCAN", "starting_structure": "a calculated one from the Open Quantum Materials Database"}, "ground_state": {"method": "r²SCAN", "program": "dft", "energy_above_hull_meV_per_atom": 4, "magnetic_order": "none"}, "notes_on_the_results": {"notes": ["The longitudinal e is largest in size along (x, y, z) = (−0.20, 0.00, 0.98), at +0.21 C/m². Of that, +0.56 comes from the electrons with the atoms held, and −0.35 from the atoms' shifts, to which the vibration at 209 cm⁻¹ (52% Se and 47% Ga, by kinetic energy) gives −0.43.", "A plate's most nearly longitudinal thickness vibration has a coupling k² of up to 0.7%, with the plate's normal along (x, y, z) = (0.98, 0.00, 0.19). Along it, the static permittivity with the cell held is 8.7, and the stiffness against stretching is 51 GPa. A shear thickness vibration's k² is up to 1.2%, with the normal along (x, y, z) = (−0.90, 0.00, 0.44). Its motion is along (x, y, z) = (0.59, 0.00, 0.81), with an e of 0.18 C/m² in size and a stiffness at zero field of 27.2 GPa. The static permittivity along that normal is 11.2.", "In a film that its substrate holds in the plane, the transverse coefficient e₃₁,f, which is the charge on its faces for a stretch in the plane, is up to 0.16 C/m² in size, with the film's normal along (x, y, z) = (−0.22, 0.00, 0.97). With that normal, e₃₁,f is −0.16 C/m² for a stretch along (x, y, z) = (0.00, 1.00, 0.00), against −0.15 for one across that. Of the −0.16, −0.34 comes from the electrons with the atoms held, and +0.18 from the atoms' shifts, to which the vibration at 209 cm⁻¹ (52% Se and 47% Ga, by kinetic energy) gives +0.47. The harvesting figure e₃₁,f²/ε is up to 0.24 GPa, with the normal along (x, y, z) = (−0.19, 0.00, 0.98), where the film's relative permittivity is 12.6.", "In size, the largest longitudinal d is 3.8 pC/N, along (x, y, z) = (0.99, 0.00, 0.15). The largest voltage coefficient g of a plate with electrodes on its faces, which is d over the free crystal's permittivity, both along its normal, is 49.3 mV m/N, along (x, y, z) = (0.98, 0.00, 0.22). The largest shear coefficient of any cut is 6.9 pC/N in size, with the field along (x, y, z) = (−0.86, 0.00, 0.50), and the shear in a plane that contains the field. The hydrostatic coefficient, which is the polarisation that an equal pressure on all sides gives, is 2.8 pC/N in size.", "The electrons' and the atoms' parts largely cancel, so e and the figures that follow from it are rough."]}, "run_times": {"this_property": ["r²SCAN DFPT Γ-point phonons, permittivity and Born charges with their ground state (10 atoms, 4×4×4 k-mesh, further k-points of its own for the field's response): 99 s on 16 vCPUs (Intel Xeon).", "r²SCAN single point with Berry-phase polarisation, 9 runs (10 atoms, 4×4×4 k-mesh): 19 to 38 s each on 4 vCPUs (Intel Xeon), summing to 4.2 min.", "Together these used 43 vCPU-minutes."]}}